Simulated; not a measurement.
{"series": "On fluorides and fluorinated surfaces, a metal atom takes 1 HCOO in exchange for the surface's halide", "what_changes": "the surface", "about": "These values are gathered from the members' own records, and the series may have further members that aren't given here. A pair of members is compared in the methods that have both. The methods disagree on it if two put it in opposite orders, each by more than any stated margin, and it's otherwise too close to tell if one is within that margin. Signs are counted likewise. A percentage is null where the mean size is within the margin. Agreement between methods doesn't show that they're right.", "quantities": [{"quantity": "the energy to take up the last ligand from its acid, in eV", "methods_and_checks": ["A model of a step in thermal atomic layer etching. Materials and reagents are varied systematically, so this pair needn't be a known or workable etch. Each value is the energy of its equation's right side less the left, so a large positive one is a very unfavourable step. What isn't in square brackets is a gas. Each gas is the one written molecule, though some would condense or form dimers, as those of Al and Ga do strongly. Plane-wave PAW DFT, with no zero-point terms. Learned potentials proposed the structures, r²SCAN+rVV10 converged them, and any other method is a single point on those. RPBE has no dispersion term, so can put a state that dispersion binds, as it does a large adsorbed molecule, far too high. This sort missed our check against the temperatures at which chlorosilanes and TiCl₄ begin to etch fluoride powders, which tests only an order. Over 17 cases, the energy of an atom's whole removal from one flat face in r²SCAN+rVV10 put 28 of 38 like pairs (74%) in the measured order, where the mark was 75% and chance gives 50%. Those cases rest on seven slabs, and no other ligand or sort of surface was tested. With two or more ligands on the atom, one search alone can miss a far lower form. "], "members": [{"member": "AlN(0001), with three F for every four top Al atoms", "note": "[surface] + HCOOH → [Al with 1 HCOO] + HF. With 1 HCOO, 5 of the surface's own F have gone to new sites, and that state's energy includes this, on which the methods can differ much. Its own record lists a doubt.", "r²SCAN+rVV10": -1.58, "HSE06-D3(BJ)": -1.69, "rev-vdW-DF2": -1.31, "RPBE": -0.89, "ωB97M-V": -1.53}, {"member": "BaF₂(111)", "note": "[surface] + HCOOH → [Ba with 1 HCOO] + HF.", "r²SCAN+rVV10": 0.19, "HSE06-D3(BJ)": 0.17, "rev-vdW-DF2": 0.26, "RPBE": 0.51, "ωB97M-V": 0.17}, {"member": "CaF₂(111)", "note": "[surface] + HCOOH → [Ca with 1 HCOO] + HF.", "r²SCAN+rVV10": 0.13, "HSE06-D3(BJ)": 0.06, "ωB97M-V": 0.13}, {"member": "CdF₂(111)", "note": "[surface] + HCOOH → [Cd with 1 HCOO] + HF. By a learned potential, the surface with 1 HCOO on its Cd atom and 1 F fewer is metastable by about 1.2 eV.", "r²SCAN+rVV10": -0.27, "HSE06-D3(BJ)": -0.3, "rev-vdW-DF2": -0.19, "RPBE": 0.19, "ωB97M-V": -0.25}, {"member": "GaF₃(01-12) at its fivefold site", "note": "[surface] + HCOOH → [Ga with 1 HCOO] + HF.", "r²SCAN+rVV10": -1.15, "HSE06-D3(BJ)": -1.06, "rev-vdW-DF2": -0.96, "ωB97M-V": -1.15}, {"member": "GaF₃(01-12) at its sixfold site", "note": "[surface] + HCOOH → [Ga with 1 HCOO] + HF. By a learned potential, the surface with 1 HCOO on its Ga atom and 1 F fewer is metastable by about 0.5 eV.", "r²SCAN+rVV10": -1.15, "HSE06-D3(BJ)": -1.05, "rev-vdW-DF2": -0.96, "ωB97M-V": -1.15}, {"member": "GaF₃(01-12) with one added GaF₃ unit", "note": "[surface] + HCOOH → [Ga with 1 HCOO] + HF. By a learned potential, the surface with 1 HCOO on its Ga atom and 1 F fewer is metastable by about 1.0 eV.", "r²SCAN+rVV10": -0.62, "HSE06-D3(BJ)": -0.65, "rev-vdW-DF2": -0.59, "RPBE": -0.26, "ωB97M-V": -0.68}, {"member": "GaN(0001), with three F for every four top Ga atoms", "note": "[surface] + HCOOH → [Ga with 1 HCOO] + HF. With 1 HCOO, 7 of the surface's own F have gone to new sites, and that state's energy includes this, on which the methods can differ much. Its own record lists a doubt.", "r²SCAN+rVV10": -1.4, "HSE06-D3(BJ)": -1.54, "rev-vdW-DF2": -1.18, "RPBE": -0.81, "ωB97M-V": -1.43}, {"member": "HfF₄(100)", "note": "[surface] + HCOOH → [Hf with 1 HCOO] + HF.", "r²SCAN+rVV10": -0.61, "HSE06-D3(BJ)": -0.55, "rev-vdW-DF2": -0.41, "RPBE": 0.22, "ωB97M-V": -0.64}, {"member": "HfF₄(100) with one added HfF₄ unit", "note": "[surface] + HCOOH → [Hf with 1 HCOO] + HF. It starts from a rebuilt surface, 0.09 eV below the prepared one in r²SCAN+rVV10, in which the Hf atom has 6 F as neighbours. HSE06-D3(BJ), rev-vdW-DF2 and above all RPBE put the prepared surface below the rebuilt one, which shifts their values wherever only one side is rebuilt. With 1 HCOO, 1 of the surface's own F has gone to a new site, and that state's energy includes this, on which the methods can differ much.", "r²SCAN+rVV10": -0.65, "ωB97M-V": -0.68}, {"member": "InF₃(01-12)", "note": "[surface] + HCOOH → [In with 1 HCOO] + HF.", "r²SCAN+rVV10": -0.64, "HSE06-D3(BJ)": -0.67, "rev-vdW-DF2": -0.59, "RPBE": -0.3, "ωB97M-V": -0.65}, {"member": "LaF₃(0001)", "note": "[surface] + HCOOH → [La with 1 HCOO] + HF.", "r²SCAN+rVV10": 0.0, "HSE06-D3(BJ)": -0.05, "rev-vdW-DF2": 0.05, "RPBE": 0.41, "ωB97M-V": -0.06}, {"member": "LiF(100)", "note": "[surface] + HCOOH → [Li with 1 HCOO] + HF.", "r²SCAN+rVV10": 0.59, "HSE06-D3(BJ)": 0.49, "RPBE": 0.85, "ωB97M-V": 0.58}, {"member": "MgF₂(110)", "note": "[surface] + HCOOH → [Mg with 1 HCOO] + HF.", "rev-vdW-DF2": -0.28, "RPBE": 0.1, "ωB97M-V": -0.42}, {"member": "NiF₂(110)", "note": "[surface] + HCOOH → [Ni with 1 HCOO] + HF.", "r²SCAN+rVV10": -0.79, "HSE06-D3(BJ)": -0.67, "rev-vdW-DF2": -0.7, "RPBE": -0.21, "ωB97M-V": -0.81}, {"member": "ScF₃(100) at its fivefold site", "note": "[surface] + HCOOH → [Sc with 1 HCOO] + HF. Its own record lists a doubt.", "HSE06-D3(BJ)": -0.73, "rev-vdW-DF2": -0.62, "RPBE": -0.22, "ωB97M-V": -0.82}, {"member": "ScF₃(100) at its sixfold site", "note": "[surface] + HCOOH → [Sc with 1 HCOO] + HF. Its own record lists a doubt.", "HSE06-D3(BJ)": -0.73, "rev-vdW-DF2": -0.62, "RPBE": -0.24, "ωB97M-V": -0.82}, {"member": "SnF₄(001)", "note": "[surface] + HCOOH → [Sn with 1 HCOO] + HF.", "r²SCAN+rVV10": 0.0, "HSE06-D3(BJ)": 0.12, "rev-vdW-DF2": -0.05, "RPBE": 0.3, "ωB97M-V": 0.0}, {"member": "SrF₂(111)", "note": "[surface] + HCOOH → [Sr with 1 HCOO] + HF.", "HSE06-D3(BJ)": 0.1, "rev-vdW-DF2": 0.22, "ωB97M-V": 0.16}, {"member": "YF₃(010)", "note": "[surface] + HCOOH → [Y with 1 HCOO] + HF.", "r²SCAN+rVV10": -0.11, "HSE06-D3(BJ)": -0.11, "rev-vdW-DF2": -0.03, "RPBE": 0.4, "ωB97M-V": -0.16}, {"member": "ZnF₂(110)", "note": "[surface] + HCOOH → [Zn with 1 HCOO] + HF.", "r²SCAN+rVV10": -0.61, "HSE06-D3(BJ)": -0.54, "rev-vdW-DF2": -0.49, "RPBE": -0.02, "ωB97M-V": -0.62}, {"member": "ZnF₂(110) with one added ZnF₂ unit", "note": "[surface] + HCOOH → [Zn with 1 HCOO] + HF.", "r²SCAN+rVV10": -0.61, "rev-vdW-DF2": -0.58, "RPBE": -0.26, "ωB97M-V": -0.61}, {"member": "amorphous AlF₃", "note": "[surface] + HCOOH → [Al with 1 HCOO] + HF. Its own record lists a doubt.", "r²SCAN+rVV10": -0.4, "HSE06-D3(BJ)": -0.47, "rev-vdW-DF2": -0.37, "RPBE": -0.13}, {"member": "amorphous AlOF", "note": "[surface] + HCOOH → [Al with 1 HCOO] + HF. It starts from a rebuilt surface, 0.21 eV below the prepared one in r²SCAN+rVV10, in which the Al atom has 4 F and 2 O as neighbours. An O and an F have also traded sites about 5 Å from that atom, which gives 0.05 eV of that gain. With 1 HCOO, 1 of the surface's own O has changed site. That state's energy includes this, on which the methods can differ much. Its own record lists a doubt.", "r²SCAN+rVV10": -0.73, "HSE06-D3(BJ)": -0.69, "rev-vdW-DF2": -0.67, "RPBE": -0.41, "ωB97M-V": -0.74}, {"member": "amorphous Al₂O₃ with 7.2 F per nm²", "note": "[surface] + HCOOH → [Al with 1 HCOO] + HF. With 1 HCOO, the Al atom has moved 2.7 Å from its site. The whole face can rebuild to a lower form. Its own record lists a doubt.", "r²SCAN+rVV10": -0.59, "HSE06-D3(BJ)": -0.55, "rev-vdW-DF2": -0.6, "RPBE": -0.41, "ωB97M-V": -0.71}, {"member": "amorphous GaF₃", "note": "[surface] + HCOOH → [Ga with 1 HCOO] + HF. Its own record lists a doubt.", "HSE06-D3(BJ)": -0.4, "rev-vdW-DF2": -0.31, "RPBE": 0.19}, {"member": "amorphous HfF₄", "note": "[surface] + HCOOH → [Hf with 1 HCOO] + HF. Its own record lists a doubt.", "r²SCAN+rVV10": -0.37, "HSE06-D3(BJ)": -0.33, "RPBE": 0.22, "ωB97M-V": -0.41}, {"member": "amorphous HfOF₂", "note": "[surface] + HCOOH → [Hf with 1 HCOO] + HF. It starts from a rebuilt surface, 0.24 eV below the prepared one in r²SCAN+rVV10, in which the Hf atom has moved 2.1 Å and has 6 F and 1 O as neighbours. With 1 HCOO, a ligand is mainly bonded to a neighbouring Hf atom. Its own record lists a doubt.", "rev-vdW-DF2": -0.35, "ωB97M-V": -0.49}, {"member": "amorphous HfO₂ with 6.7 F per nm²", "note": "[surface] + HCOOH → [Hf with 1 HCOO] + HF. It starts from a rebuilt surface, 0.21 eV below the prepared one in r²SCAN+rVV10, in which the Hf atom has 5 F and 1 O as neighbours. An O and an F beside that atom have traded sites. With 1 HCOO, 1 of the surface's own O has changed site. That state's energy includes this, on which the methods can differ much. The whole face can rebuild to a lower form. Its own record lists a doubt.", "r²SCAN+rVV10": -0.21, "HSE06-D3(BJ)": -0.07, "rev-vdW-DF2": 0.03, "ωB97M-V": -0.35}, {"member": "amorphous SiO₂ with 4.1 F per nm²", "note": "[surface] + HCOOH → [Si with 1 HCOO] + HF. The whole face can rebuild to a lower form. Its own record lists a doubt.", "r²SCAN+rVV10": 0.55, "HSE06-D3(BJ)": 0.51, "rev-vdW-DF2": 0.55, "RPBE": 0.74, "ωB97M-V": 0.5}, {"member": "fluorinated anatase TiO₂(101), with 10.3 F per nm²", "note": "[surface] + HCOOH → [Ti with 1 HCOO] + HF.", "HSE06-D3(BJ)": 0.4, "rev-vdW-DF2": 0.47, "RPBE": 0.88, "ωB97M-V": 0.41}, {"member": "fluorinated bixbyite In₂O₃(111), with 3.4 F per nm²", "note": "[surface] + HCOOH → [In with 1 HCOO] + HF. By a learned potential, the surface with 1 HCOO on its In atom and 1 F fewer is metastable by about 0.5 eV.", "r²SCAN+rVV10": -0.04, "HSE06-D3(BJ)": -0.11, "rev-vdW-DF2": 0.07, "RPBE": 0.48, "ωB97M-V": -0.11}, {"member": "fluorinated bixbyite Y₂O₃(111), with 3.1 F per nm²", "note": "[surface] + HCOOH → [Y with 1 HCOO] + HF. By a learned potential, the surface with 1 HCOO on its Y atom and 1 F fewer is metastable by about 0.3 eV.", "HSE06-D3(BJ)": 0.12, "RPBE": 0.56, "ωB97M-V": 0.15}, {"member": "fluorinated monoclinic HfO₂(-111), with 18.3 F per nm²", "note": "[surface] + HCOOH → [Hf with 1 HCOO] + HF. It starts from a rebuilt surface, 1.19 eV below the prepared one in r²SCAN+rVV10, in which the Hf atom has already come out onto the surface, 6.3 Å from its site, and has 6 F as neighbours. An O and an F have also traded sites 8 Å from that atom, which gives 0.2 eV of that gain. With 1 HCOO, 1 of the surface's own O has changed site. That state's energy includes this, on which the methods can differ much. With 1 HCOO, the Hf atom has moved 6.6 Å from its place in the rebuilt surface. The whole face can rebuild to a lower form. Its own record lists a doubt.", "r²SCAN+rVV10": -0.56, "HSE06-D3(BJ)": -0.48, "rev-vdW-DF2": -0.25, "RPBE": 0.88}, {"member": "fluorinated monoclinic ZrO₂(-111), with 18.0 F per nm²", "note": "[surface] + HCOOH → [Zr with 1 HCOO] + HF. It starts from a rebuilt surface, 0.85 eV below the prepared one in r²SCAN+rVV10, in which the Zr atom has already come out onto the surface, 6.4 Å from its site, and has 6 F as neighbours. An O and an F have also traded sites 8 Å from that atom, which gives 0.2 eV of that gain. With 1 HCOO, 1 of the surface's own O has changed site. That state's energy includes this, on which the methods can differ much. With 1 HCOO, the Zr atom has moved 6.7 Å from its place in the rebuilt surface. The whole face can rebuild to a lower form. Its own record lists a doubt.", "r²SCAN+rVV10": -0.51, "HSE06-D3(BJ)": -0.55, "rev-vdW-DF2": -0.29, "RPBE": 0.82}, {"member": "fluorinated rutile SnO₂(110), with 9.3 F per nm²", "note": "[surface] + HCOOH → [Sn with 1 HCOO] + HF. By a learned potential, the surface with 1 HCOO on its Sn atom and 1 F fewer is metastable by about 1.5 eV. Its own record lists a doubt.", "r²SCAN+rVV10": 0.1, "HSE06-D3(BJ)": 0.16, "rev-vdW-DF2": 0.11, "RPBE": 0.57, "ωB97M-V": 0.08}, {"member": "fluorinated wurtzite ZnO(10-10), with 11.9 F per nm²", "note": "[surface] + HCOOH → [Zn with 1 HCOO] + HF. With 1 HCOO, 1 of the surface's own O has changed site. That state's energy includes this, on which the methods can differ much. With 1 HCOO, the Zn atom has moved 4.7 Å from its site, and is already partly removed. The whole face can rebuild to a lower form.", "r²SCAN+rVV10": -0.69, "HSE06-D3(BJ)": -0.6, "rev-vdW-DF2": -0.48, "RPBE": 0.01, "ωB97M-V": -0.7}, {"member": "fluorinated α-Al₂O₃(0001), with 10.2 F per nm²", "note": "[surface] + HCOOH → [Al with 1 HCOO] + HF. It starts from a rebuilt surface, 0.97 eV below the prepared one in r²SCAN+rVV10, in which the Al atom has moved 5.5 Å and has 3 F and 3 O as neighbours. Its own record lists a doubt.", "HSE06-D3(BJ)": -1.01, "rev-vdW-DF2": -0.85, "RPBE": -0.64, "ωB97M-V": -0.96}, {"member": "fluorinated α-Al₂O₃(0001), with 15.3 F per nm²", "note": "[surface] + HCOOH → [Al with 1 HCOO] + HF. Its own record lists a doubt.", "r²SCAN+rVV10": 0.62, "HSE06-D3(BJ)": 0.54, "rev-vdW-DF2": 0.61, "RPBE": 0.95, "ωB97M-V": 0.54}, {"member": "fluorinated β-Ga₂O₃(010), with 11.6 F per nm²", "note": "[surface] + HCOOH → [Ga with 1 HCOO] + HF. The whole face can rebuild to a lower form.", "r²SCAN+rVV10": -1.06, "HSE06-D3(BJ)": -1.03, "rev-vdW-DF2": -0.89, "RPBE": -0.48, "ωB97M-V": -1.07}, {"member": "α-AlF₃(01-12) at its fivefold site", "note": "[surface] + HCOOH → [Al with 1 HCOO] + HF.", "r²SCAN+rVV10": -1.12, "HSE06-D3(BJ)": -1.06, "rev-vdW-DF2": -0.97, "RPBE": -0.48, "ωB97M-V": -1.13}, {"member": "α-AlF₃(01-12) at its sixfold site", "note": "[surface] + HCOOH → [Al with 1 HCOO] + HF.", "r²SCAN+rVV10": -1.12, "HSE06-D3(BJ)": -1.06, "rev-vdW-DF2": -0.97, "RPBE": -0.48, "ωB97M-V": -1.13}, {"member": "α-AlF₃(01-12) with one added AlF₃ unit", "note": "[surface] + HCOOH → [Al with 1 HCOO] + HF. With 1 HCOO, the Al atom has moved 4.6 Å from its site. By a learned potential, the surface with 1 HCOO on its Al atom and 1 F fewer is metastable by about 0.5 eV.", "r²SCAN+rVV10": -0.57, "HSE06-D3(BJ)": -0.58, "rev-vdW-DF2": -0.57, "RPBE": -0.27}, {"member": "α-AlF₃(11-20)", "note": "[surface] + HCOOH → [Al with 1 HCOO] + HF.", "r²SCAN+rVV10": -0.91, "HSE06-D3(BJ)": -0.85, "rev-vdW-DF2": -0.77, "RPBE": -0.34, "ωB97M-V": -0.93}, {"member": "α-cristobalite SiO₂(101) with 4.9 F per nm²", "note": "[surface] + HCOOH → [Si with 1 HCOO] + HF.", "r²SCAN+rVV10": 0.57, "HSE06-D3(BJ)": 0.52, "rev-vdW-DF2": 0.55, "RPBE": 0.7, "ωB97M-V": 0.51}, {"member": "β-PbF₂(111)", "note": "[surface] + HCOOH → [Pb with 1 HCOO] + HF. With 1 HCOO, 1 of the surface's own F has gone to a new site, and that state's energy includes this, on which the methods can differ much. With a first anionic ligand this site rebuilds locally, which in three cases gained only 0.1 to 0.2 eV in r²SCAN+rVV10. The other methods probably differ mostly over that, and not over the exchange. The vacancy rebuilds likewise. The whole face can rebuild to a lower form. Its own record lists a doubt.", "r²SCAN+rVV10": -0.08, "HSE06-D3(BJ)": 0.22, "rev-vdW-DF2": 0.5, "RPBE": 1.36, "ωB97M-V": -0.07}, {"member": "β-Si₃N₄(0001) with 6.0 F and 6.0 NH per nm²", "note": "[surface] + HCOOH → [Si with 1 HCOO] + HF. Its own record lists a doubt.", "r²SCAN+rVV10": 0.65, "HSE06-D3(BJ)": 0.57, "rev-vdW-DF2": 0.64, "RPBE": 0.95, "ωB97M-V": 0.58}, {"member": "β-ZrF₄(-111)", "note": "[surface] + HCOOH → [Zr with 1 HCOO] + HF.", "r²SCAN+rVV10": 0.0, "HSE06-D3(BJ)": 0.05, "rev-vdW-DF2": 0.13, "RPBE": 0.67, "ωB97M-V": -0.03}, {"member": "β-ZrF₄(100)", "note": "[surface] + HCOOH → [Zr with 1 HCOO] + HF.", "r²SCAN+rVV10": -0.51, "HSE06-D3(BJ)": -0.47, "rev-vdW-DF2": -0.33, "RPBE": 0.3, "ωB97M-V": -0.54}, {"member": "β-ZrF₄(100) with one added ZrF₄ unit", "note": "[surface] + HCOOH → [Zr with 1 HCOO] + HF. It starts from a rebuilt surface, 0.06 eV below the prepared one in r²SCAN+rVV10, in which the Zr atom has 6 F as neighbours. HSE06-D3(BJ), rev-vdW-DF2 and above all RPBE put the prepared surface below the rebuilt one, which shifts their values wherever only one side is rebuilt.", "r²SCAN+rVV10": -0.52, "ωB97M-V": -0.56}]}, {"quantity": "the energy for the atom to leave with its ligands, in eV", "methods_and_checks": ["A model of a step in thermal atomic layer etching. Materials and reagents are varied systematically, so this pair needn't be a known or workable etch. Each value is the energy of its equation's right side less the left, so a large positive one is a very unfavourable step. What isn't in square brackets is a gas. Each gas is the one written molecule, though some would condense or form dimers, as those of Al and Ga do strongly. Plane-wave PAW DFT, with no zero-point terms. Learned potentials proposed the structures, r²SCAN+rVV10 converged them, and any other method is a single point on those. RPBE has no dispersion term, so can put a state that dispersion binds, as it does a large adsorbed molecule, far too high. This sort missed our check against the temperatures at which chlorosilanes and TiCl₄ begin to etch fluoride powders, which tests only an order. Over 17 cases, the energy of an atom's whole removal from one flat face in r²SCAN+rVV10 put 28 of 38 like pairs (74%) in the measured order, where the mark was 75% and chance gives 50%. Those cases rest on seven slabs, and no other ligand or sort of surface was tested. With two or more ligands on the atom, one search alone can miss a far lower form. "], "members": [{"member": "BaF₂(111)", "note": "[Ba with 1 HCOO] → [vacancy] + BaF(HCOO).", "r²SCAN+rVV10": 5.53, "HSE06-D3(BJ)": 5.42, "rev-vdW-DF2": 5.03, "RPBE": 3.65, "ωB97M-V": 5.71}, {"member": "CaF₂(111)", "note": "[Ca with 1 HCOO] → [vacancy] + CaF(HCOO).", "r²SCAN+rVV10": 5.98, "HSE06-D3(BJ)": 5.93, "rev-vdW-DF2": 5.38, "RPBE": 4.02, "ωB97M-V": 6.07}, {"member": "CdF₂(111)", "note": "[Cd with 1 HCOO] → [vacancy] + CdF(HCOO). By a learned potential, the surface with 1 HCOO on its Cd atom and 1 F fewer is metastable by about 1.2 eV.", "r²SCAN+rVV10": 4.69, "HSE06-D3(BJ)": 4.18, "rev-vdW-DF2": 3.69, "RPBE": 2.03, "ωB97M-V": 4.62}, {"member": "GaF₃(01-12) at its fivefold site", "note": "[Ga with 1 HCOO] → [vacancy] + GaF₂(HCOO). In r²SCAN+rVV10 the vacancy can heal by 1.1 eV.", "r²SCAN+rVV10": 5.43, "HSE06-D3(BJ)": 4.85, "rev-vdW-DF2": 4.31, "RPBE": 2.47, "ωB97M-V": 5.25}, {"member": "GaF₃(01-12) at its sixfold site", "note": "[Ga with 1 HCOO] → [vacancy] + GaF₂(HCOO). By a learned potential, the surface with 1 HCOO on its Ga atom and 1 F fewer is metastable by about 0.5 eV. In r²SCAN+rVV10 the vacancy can heal by 1.0 eV.", "r²SCAN+rVV10": 5.34, "HSE06-D3(BJ)": 4.73, "rev-vdW-DF2": 4.2, "RPBE": 2.24, "ωB97M-V": 5.09}, {"member": "GaF₃(01-12) with one added GaF₃ unit", "note": "[Ga with 1 HCOO] → [vacancy] + GaF₂(HCOO). By a learned potential, the surface with 1 HCOO on its Ga atom and 1 F fewer is metastable by about 1.0 eV.", "r²SCAN+rVV10": 3.15, "HSE06-D3(BJ)": 2.71, "rev-vdW-DF2": 2.36, "RPBE": 0.95, "ωB97M-V": 3.04}, {"member": "HfF₄(100)", "note": "[Hf with 1 HCOO] → [vacancy] + HfF₃(HCOO).", "r²SCAN+rVV10": 4.43, "HSE06-D3(BJ)": 3.98, "rev-vdW-DF2": 3.36, "RPBE": 0.99, "ωB97M-V": 4.49}, {"member": "HfF₄(100) with one added HfF₄ unit", "note": "[Hf with 1 HCOO] → [vacancy] + HfF₃(HCOO). It starts from a rebuilt surface, 0.09 eV below the prepared one in r²SCAN+rVV10, in which the Hf atom has 6 F as neighbours. HSE06-D3(BJ), rev-vdW-DF2 and above all RPBE put the prepared surface below the rebuilt one, which shifts their values wherever only one side is rebuilt. With 1 HCOO, 1 of the surface's own F has gone to a new site, and that state's energy includes this, on which the methods can differ much.", "r²SCAN+rVV10": 3.04, "HSE06-D3(BJ)": 2.56, "rev-vdW-DF2": 2.15, "RPBE": 0.08, "ωB97M-V": 3.11}, {"member": "InF₃(01-12)", "note": "[In with 1 HCOO] → [vacancy] + InF₂(HCOO).", "r²SCAN+rVV10": 4.86, "HSE06-D3(BJ)": 4.48, "rev-vdW-DF2": 3.88, "RPBE": 2.36, "ωB97M-V": 4.71}, {"member": "LaF₃(0001)", "note": "[La with 1 HCOO] → [vacancy] + LaF₂(HCOO).", "r²SCAN+rVV10": 6.12, "HSE06-D3(BJ)": 5.71, "rev-vdW-DF2": 5.14, "RPBE": 2.61, "ωB97M-V": 6.33}, {"member": "LiF(100)", "note": "[Li with 1 HCOO] → [vacancy] + Li(HCOO).", "r²SCAN+rVV10": 3.15, "HSE06-D3(BJ)": 3.27, "rev-vdW-DF2": 2.8, "RPBE": 2.05, "ωB97M-V": 3.07}, {"member": "MgF₂(110)", "note": "[Mg with 1 HCOO] → [vacancy] + MgF(HCOO). In r²SCAN+rVV10 the vacancy can heal by 1.0 eV.", "r²SCAN+rVV10": 6.14, "HSE06-D3(BJ)": 5.87, "rev-vdW-DF2": 5.34, "RPBE": 3.95, "ωB97M-V": 5.95}, {"member": "NiF₂(110)", "note": "[Ni with 1 HCOO] → [vacancy] + NiF(HCOO). In r²SCAN+rVV10 the vacancy can heal by 0.9 eV. HSE06-D3(BJ) is less sure here.", "r²SCAN+rVV10": 5.99, "HSE06-D3(BJ)": 5.43, "rev-vdW-DF2": 4.58, "RPBE": 2.81, "ωB97M-V": 5.97}, {"member": "ScF₃(100) at its fivefold site", "note": "[Sc with 1 HCOO] → [vacancy] + ScF₂(HCOO). In r²SCAN+rVV10 the vacancy can heal by 0.5 eV. Its own record lists a doubt.", "r²SCAN+rVV10": 5.41, "HSE06-D3(BJ)": 5.89, "rev-vdW-DF2": 5.08, "RPBE": 4.59, "ωB97M-V": 5.54}, {"member": "ScF₃(100) at its sixfold site", "note": "[Sc with 1 HCOO] → [vacancy] + ScF₂(HCOO). Its own record lists a doubt.", "r²SCAN+rVV10": 4.94, "HSE06-D3(BJ)": 5.43, "rev-vdW-DF2": 4.65, "RPBE": 4.24, "ωB97M-V": 5.04}, {"member": "SnF₄(001)", "note": "[Sn with 1 HCOO] → [vacancy] + SnF₃(HCOO).", "r²SCAN+rVV10": 4.32, "HSE06-D3(BJ)": 3.76, "rev-vdW-DF2": 3.15, "RPBE": 1.14, "ωB97M-V": 4.11}, {"member": "SrF₂(111)", "note": "[Sr with 1 HCOO] → [vacancy] + SrF(HCOO).", "r²SCAN+rVV10": 6.19, "HSE06-D3(BJ)": 6.12, "rev-vdW-DF2": 5.65, "RPBE": 4.34, "ωB97M-V": 6.27}, {"member": "YF₃(010)", "note": "[Y with 1 HCOO] → [vacancy] + YF₂(HCOO).", "r²SCAN+rVV10": 6.27, "HSE06-D3(BJ)": 5.66, "rev-vdW-DF2": 5.28, "RPBE": 2.87, "ωB97M-V": 6.41}, {"member": "ZnF₂(110)", "note": "[Zn with 1 HCOO] → [vacancy] + ZnF(HCOO). In r²SCAN+rVV10 the vacancy can heal by 0.7 eV.", "r²SCAN+rVV10": 4.47, "HSE06-D3(BJ)": 3.95, "rev-vdW-DF2": 3.5, "RPBE": 1.83, "ωB97M-V": 4.29}, {"member": "ZnF₂(110) with one added ZnF₂ unit", "note": "[Zn with 1 HCOO] → [vacancy] + ZnF(HCOO).", "r²SCAN+rVV10": 2.99, "HSE06-D3(BJ)": 2.6, "rev-vdW-DF2": 2.27, "RPBE": 0.97, "ωB97M-V": 2.83}, {"member": "amorphous AlF₃", "note": "[Al with 1 HCOO] → [vacancy] + AlF₂(HCOO). Its own record lists a doubt.", "r²SCAN+rVV10": 4.43, "HSE06-D3(BJ)": 4.05, "rev-vdW-DF2": 3.8, "RPBE": 2.39, "ωB97M-V": 4.29}, {"member": "amorphous AlOF", "note": "[Al with 1 HCOO] → [vacancy] + AlF₂(HCOO). It starts from a rebuilt surface, 0.21 eV below the prepared one in r²SCAN+rVV10, in which the Al atom has 4 F and 2 O as neighbours. An O and an F have also traded sites about 5 Å from that atom, which gives 0.05 eV of that gain. With 1 HCOO, 1 of the surface's own O has changed site. That state's energy includes this, on which the methods can differ much. Around the vacancy, 1 of the surface's own O has changed site. That state's energy includes this, on which the methods can differ much. In r²SCAN+rVV10 the vacancy can heal by 0.8 eV. Its own record lists a doubt.", "r²SCAN+rVV10": 5.94, "HSE06-D3(BJ)": 5.59, "rev-vdW-DF2": 5.0, "RPBE": 3.03, "ωB97M-V": 5.81}, {"member": "amorphous Al₂O₃ with 7.2 F per nm²", "note": "[Al with 1 HCOO] → [vacancy] + AlF₂(HCOO). With 1 HCOO, the Al atom has moved 2.7 Å from its site. The whole face can rebuild to a lower form. Its own record lists a doubt.", "r²SCAN+rVV10": 3.56, "HSE06-D3(BJ)": 3.42, "rev-vdW-DF2": 3.1, "RPBE": 1.99, "ωB97M-V": 3.53}, {"member": "amorphous GaF₃", "note": "[Ga with 1 HCOO] → [vacancy] + GaF₂(HCOO). In r²SCAN+rVV10 the vacancy can heal by 0.1 eV. Its own record lists a doubt.", "r²SCAN+rVV10": 3.08, "HSE06-D3(BJ)": 2.75, "rev-vdW-DF2": 2.38, "RPBE": 1.24, "ωB97M-V": 2.97}, {"member": "amorphous HfF₄", "note": "[Hf with 1 HCOO] → [vacancy] + HfF₃(HCOO). Its own record lists a doubt.", "r²SCAN+rVV10": 3.55, "HSE06-D3(BJ)": 3.25, "rev-vdW-DF2": 2.72, "RPBE": 0.9, "ωB97M-V": 3.62}, {"member": "amorphous HfOF₂", "note": "[Hf with 1 HCOO] → [vacancy] + HfF₃(HCOO). It starts from a rebuilt surface, 0.24 eV below the prepared one in r²SCAN+rVV10, in which the Hf atom has moved 2.1 Å and has 6 F and 1 O as neighbours. With 1 HCOO, a ligand is mainly bonded to a neighbouring Hf atom. Its own record lists a doubt.", "r²SCAN+rVV10": 3.8, "HSE06-D3(BJ)": 3.28, "rev-vdW-DF2": 2.86, "ωB97M-V": 3.93}, {"member": "amorphous HfO₂ with 6.7 F per nm²", "note": "[Hf with 1 HCOO] → [vacancy] + HfF₃(HCOO). It starts from a rebuilt surface, 0.21 eV below the prepared one in r²SCAN+rVV10, in which the Hf atom has 5 F and 1 O as neighbours. An O and an F beside that atom have traded sites. With 1 HCOO, 1 of the surface's own O has changed site. That state's energy includes this, on which the methods can differ much. Around the vacancy, 1 of the surface's own O has changed site. That state's energy includes this, on which the methods can differ much. The whole face can rebuild to a lower form. Its own record lists a doubt.", "r²SCAN+rVV10": 4.91, "HSE06-D3(BJ)": 4.54, "rev-vdW-DF2": 3.86, "ωB97M-V": 5.17}, {"member": "fluorinated anatase TiO₂(101), with 10.3 F per nm²", "note": "[Ti with 1 HCOO] → [vacancy] + TiF₃(HCOO). Around the vacancy, 1 of the surface's own O has changed site. That state's energy includes this, on which the methods can differ much.", "r²SCAN+rVV10": 3.46, "HSE06-D3(BJ)": 3.59, "rev-vdW-DF2": 2.79, "RPBE": 0.86, "ωB97M-V": 3.51}, {"member": "fluorinated bixbyite In₂O₃(111), with 3.4 F per nm²", "note": "[In with 1 HCOO] → [vacancy] + InF₂(HCOO). By a learned potential, the surface with 1 HCOO on its In atom and 1 F fewer is metastable by about 0.5 eV.", "r²SCAN+rVV10": 6.05, "HSE06-D3(BJ)": 5.67, "rev-vdW-DF2": 4.91, "RPBE": 2.97, "ωB97M-V": 6.17}, {"member": "fluorinated bixbyite Y₂O₃(111), with 3.1 F per nm²", "note": "[Y with 1 HCOO] → [vacancy] + YF₂(HCOO). By a learned potential, the surface with 1 HCOO on its Y atom and 1 F fewer is metastable by about 0.3 eV.", "r²SCAN+rVV10": 7.98, "HSE06-D3(BJ)": 7.78, "rev-vdW-DF2": 7.09, "RPBE": 5.04, "ωB97M-V": 8.28}, {"member": "fluorinated monoclinic HfO₂(-111), with 18.3 F per nm²", "note": "[Hf with 1 HCOO] → [vacancy] + HfF₃(HCOO). It starts from a rebuilt surface, 1.19 eV below the prepared one in r²SCAN+rVV10, in which the Hf atom has already come out onto the surface, 6.3 Å from its site, and has 6 F as neighbours. An O and an F have also traded sites 8 Å from that atom, which gives 0.2 eV of that gain. With 1 HCOO, 1 of the surface's own O has changed site. That state's energy includes this, on which the methods can differ much. With 1 HCOO, the Hf atom has moved 6.6 Å from its place in the rebuilt surface. The whole face can rebuild to a lower form. Its own record lists a doubt.", "r²SCAN+rVV10": 3.52, "HSE06-D3(BJ)": 3.27, "rev-vdW-DF2": 2.7, "RPBE": 0.55, "ωB97M-V": 3.66}, {"member": "fluorinated monoclinic ZrO₂(-111), with 18.0 F per nm²", "note": "[Zr with 1 HCOO] → [vacancy] + ZrF₃(HCOO). It starts from a rebuilt surface, 0.85 eV below the prepared one in r²SCAN+rVV10, in which the Zr atom has already come out onto the surface, 6.4 Å from its site, and has 6 F as neighbours. An O and an F have also traded sites 8 Å from that atom, which gives 0.2 eV of that gain. With 1 HCOO, 1 of the surface's own O has changed site. That state's energy includes this, on which the methods can differ much. With 1 HCOO, the Zr atom has moved 6.7 Å from its place in the rebuilt surface. The whole face can rebuild to a lower form. Its own record lists a doubt.", "r²SCAN+rVV10": 3.38, "HSE06-D3(BJ)": 3.25, "rev-vdW-DF2": 2.68, "RPBE": 0.51, "ωB97M-V": 3.57}, {"member": "fluorinated rutile SnO₂(110), with 9.3 F per nm²", "note": "[Sn with 1 HCOO] → [vacancy] + SnF₃(HCOO). By a learned potential, the surface with 1 HCOO on its Sn atom and 1 F fewer is metastable by about 1.5 eV. Its own record lists a doubt.", "r²SCAN+rVV10": 5.62, "HSE06-D3(BJ)": 5.4, "rev-vdW-DF2": 4.4, "RPBE": 2.08, "ωB97M-V": 5.73}, {"member": "fluorinated wurtzite ZnO(10-10), with 11.9 F per nm²", "note": "[Zn with 1 HCOO] → [vacancy] + ZnF(HCOO). With 1 HCOO, 1 of the surface's own O has changed site. That state's energy includes this, on which the methods can differ much. With 1 HCOO, the Zn atom has moved 4.7 Å from its site, and is already partly removed. Around the vacancy, 1 of the surface's own O has changed site. That state's energy includes this, on which the methods can differ much. The whole face can rebuild to a lower form.", "r²SCAN+rVV10": 3.28, "HSE06-D3(BJ)": 3.01, "rev-vdW-DF2": 2.6, "RPBE": 1.38, "ωB97M-V": 3.19}, {"member": "fluorinated α-Al₂O₃(0001), with 10.2 F per nm²", "note": "[Al with 1 HCOO] → [vacancy] + AlF₂(HCOO). It starts from a rebuilt surface, 0.97 eV below the prepared one in r²SCAN+rVV10, in which the Al atom has moved 5.5 Å and has 3 F and 3 O as neighbours. Its own record lists a doubt.", "r²SCAN+rVV10": 5.04, "HSE06-D3(BJ)": 4.96, "rev-vdW-DF2": 4.47, "RPBE": 3.33, "ωB97M-V": 4.92}, {"member": "fluorinated α-Al₂O₃(0001), with 15.3 F per nm²", "note": "[Al with 1 HCOO] → [vacancy] + AlF₂(HCOO). Its own record lists a doubt.", "r²SCAN+rVV10": 3.88, "HSE06-D3(BJ)": 3.72, "rev-vdW-DF2": 3.13, "RPBE": 1.33, "ωB97M-V": 3.79}, {"member": "fluorinated β-Ga₂O₃(010), with 11.6 F per nm²", "note": "[Ga with 1 HCOO] → [vacancy] + GaF₂(HCOO). In r²SCAN+rVV10 the vacancy can heal by 1.2 eV. The whole face can rebuild to a lower form.", "r²SCAN+rVV10": 5.56, "HSE06-D3(BJ)": 4.95, "rev-vdW-DF2": 4.49, "RPBE": 2.43, "ωB97M-V": 5.53}, {"member": "α-AlF₃(01-12) at its fivefold site", "note": "[Al with 1 HCOO] → [vacancy] + AlF₂(HCOO). In r²SCAN+rVV10 the vacancy can heal by 0.7 eV.", "r²SCAN+rVV10": 6.46, "HSE06-D3(BJ)": 5.94, "rev-vdW-DF2": 5.47, "RPBE": 3.55, "ωB97M-V": 6.26}, {"member": "α-AlF₃(01-12) at its sixfold site", "note": "[Al with 1 HCOO] → [vacancy] + AlF₂(HCOO). In r²SCAN+rVV10 the vacancy can heal by 0.8 eV.", "r²SCAN+rVV10": 6.53, "HSE06-D3(BJ)": 6.01, "rev-vdW-DF2": 5.53, "RPBE": 3.63, "ωB97M-V": 6.32}, {"member": "α-AlF₃(01-12) with one added AlF₃ unit", "note": "[Al with 1 HCOO] → [vacancy] + AlF₂(HCOO). With 1 HCOO, the Al atom has moved 4.6 Å from its site. By a learned potential, the surface with 1 HCOO on its Al atom and 1 F fewer is metastable by about 0.5 eV.", "r²SCAN+rVV10": 3.72, "HSE06-D3(BJ)": 3.42, "rev-vdW-DF2": 3.16, "RPBE": 1.91, "ωB97M-V": 3.61}, {"member": "α-AlF₃(11-20)", "note": "[Al with 1 HCOO] → [vacancy] + AlF₂(HCOO). In r²SCAN+rVV10 the vacancy can heal by 0.9 eV.", "r²SCAN+rVV10": 4.83, "HSE06-D3(BJ)": 4.41, "rev-vdW-DF2": 4.03, "RPBE": 2.4, "ωB97M-V": 4.65}, {"member": "β-PbF₂(111)", "note": "[Pb with 1 HCOO] → [vacancy] + PbF(HCOO). With 1 HCOO, 1 of the surface's own F has gone to a new site, and that state's energy includes this, on which the methods can differ much. With a first anionic ligand this site rebuilds locally, which in three cases gained only 0.1 to 0.2 eV in r²SCAN+rVV10. The other methods probably differ mostly over that, and not over the exchange. The vacancy rebuilds likewise. The whole face can rebuild to a lower form. Its own record lists a doubt.", "r²SCAN+rVV10": 2.63, "HSE06-D3(BJ)": 2.72, "rev-vdW-DF2": 2.59, "RPBE": 1.47, "ωB97M-V": 2.7}, {"member": "β-ZrF₄(-111)", "note": "[Zr with 1 HCOO] → [vacancy] + ZrF₃(HCOO).", "r²SCAN+rVV10": 2.96, "HSE06-D3(BJ)": 2.6, "rev-vdW-DF2": 2.18, "RPBE": 0.29, "ωB97M-V": 2.98}, {"member": "β-ZrF₄(100)", "note": "[Zr with 1 HCOO] → [vacancy] + ZrF₃(HCOO).", "r²SCAN+rVV10": 4.17, "HSE06-D3(BJ)": 3.8, "rev-vdW-DF2": 3.18, "RPBE": 0.79, "ωB97M-V": 4.23}, {"member": "β-ZrF₄(100) with one added ZrF₄ unit", "note": "[Zr with 1 HCOO] → [vacancy] + ZrF₃(HCOO). It starts from a rebuilt surface, 0.06 eV below the prepared one in r²SCAN+rVV10, in which the Zr atom has 6 F as neighbours. HSE06-D3(BJ), rev-vdW-DF2 and above all RPBE put the prepared surface below the rebuilt one, which shifts their values wherever only one side is rebuilt.", "r²SCAN+rVV10": 2.83, "HSE06-D3(BJ)": 2.22, "rev-vdW-DF2": 1.85, "ωB97M-V": 2.88}]}, {"quantity": "the energy of the whole removal from this site, in eV", "methods_and_checks": ["A model of a step in thermal atomic layer etching. Materials and reagents are varied systematically, so this pair needn't be a known or workable etch. Each value is the energy of its equation's right side less the left, so a large positive one is a very unfavourable step. What isn't in square brackets is a gas. Each gas is the one written molecule, though some would condense or form dimers, as those of Al and Ga do strongly. Plane-wave PAW DFT, with no zero-point terms. Learned potentials proposed the structures, r²SCAN+rVV10 converged them, and any other method is a single point on those. RPBE has no dispersion term, so can put a state that dispersion binds, as it does a large adsorbed molecule, far too high. This sort missed our check against the temperatures at which chlorosilanes and TiCl₄ begin to etch fluoride powders, which tests only an order. Over 17 cases, the energy of an atom's whole removal from one flat face in r²SCAN+rVV10 put 28 of 38 like pairs (74%) in the measured order, where the mark was 75% and chance gives 50%. Those cases rest on seven slabs, and no other ligand or sort of surface was tested. With two or more ligands on the atom, one search alone can miss a far lower form. "], "members": [{"member": "BaF₂(111)", "note": "[surface] + HCOOH → [vacancy] + BaF(HCOO) + HF.", "r²SCAN+rVV10": 5.72, "HSE06-D3(BJ)": 5.59, "rev-vdW-DF2": 5.29, "RPBE": 4.17, "ωB97M-V": 5.89}, {"member": "CaF₂(111)", "note": "[surface] + HCOOH → [vacancy] + CaF(HCOO) + HF.", "r²SCAN+rVV10": 6.12, "HSE06-D3(BJ)": 6.0, "rev-vdW-DF2": 5.56, "RPBE": 4.45, "ωB97M-V": 6.19}, {"member": "CdF₂(111)", "note": "[surface] + HCOOH → [vacancy] + CdF(HCOO) + HF.", "r²SCAN+rVV10": 4.42, "HSE06-D3(BJ)": 3.88, "rev-vdW-DF2": 3.5, "RPBE": 2.22, "ωB97M-V": 4.37}, {"member": "GaF₃(01-12) at its fivefold site", "note": "[surface] + HCOOH → [vacancy] + GaF₂(HCOO) + HF. In r²SCAN+rVV10 the vacancy can heal by 1.1 eV.", "r²SCAN+rVV10": 4.29, "HSE06-D3(BJ)": 3.8, "rev-vdW-DF2": 3.35, "RPBE": 2.02, "ωB97M-V": 4.1}, {"member": "GaF₃(01-12) at its sixfold site", "note": "[surface] + HCOOH → [vacancy] + GaF₂(HCOO) + HF. In r²SCAN+rVV10 the vacancy can heal by 1.0 eV.", "r²SCAN+rVV10": 4.2, "HSE06-D3(BJ)": 3.67, "rev-vdW-DF2": 3.24, "RPBE": 1.8, "ωB97M-V": 3.94}, {"member": "GaF₃(01-12) with one added GaF₃ unit", "note": "[surface] + HCOOH → [vacancy] + GaF₂(HCOO) + HF.", "r²SCAN+rVV10": 2.53, "HSE06-D3(BJ)": 2.05, "rev-vdW-DF2": 1.77, "RPBE": 0.69, "ωB97M-V": 2.36}, {"member": "HfF₄(100)", "note": "[surface] + HCOOH → [vacancy] + HfF₃(HCOO) + HF.", "r²SCAN+rVV10": 3.83, "HSE06-D3(BJ)": 3.43, "rev-vdW-DF2": 2.95, "RPBE": 1.21, "ωB97M-V": 3.84}, {"member": "HfF₄(100) with one added HfF₄ unit", "note": "[surface] + HCOOH → [vacancy] + HfF₃(HCOO) + HF. It starts from a rebuilt surface, 0.09 eV below the prepared one in r²SCAN+rVV10, in which the Hf atom has 6 F as neighbours. HSE06-D3(BJ), rev-vdW-DF2 and above all RPBE put the prepared surface below the rebuilt one, which shifts their values wherever only one side is rebuilt.", "r²SCAN+rVV10": 2.39, "HSE06-D3(BJ)": 1.81, "rev-vdW-DF2": 1.52, "ωB97M-V": 2.42}, {"member": "InF₃(01-12)", "note": "[surface] + HCOOH → [vacancy] + InF₂(HCOO) + HF.", "r²SCAN+rVV10": 4.21, "HSE06-D3(BJ)": 3.81, "rev-vdW-DF2": 3.29, "RPBE": 2.06, "ωB97M-V": 4.06}, {"member": "LaF₃(0001)", "note": "[surface] + HCOOH → [vacancy] + LaF₂(HCOO) + HF.", "r²SCAN+rVV10": 6.12, "HSE06-D3(BJ)": 5.66, "rev-vdW-DF2": 5.19, "RPBE": 3.02, "ωB97M-V": 6.27}, {"member": "LiF(100)", "note": "[surface] + HCOOH → [vacancy] + Li(HCOO) + HF.", "r²SCAN+rVV10": 3.74, "HSE06-D3(BJ)": 3.77, "rev-vdW-DF2": 3.43, "RPBE": 2.89, "ωB97M-V": 3.65}, {"member": "MgF₂(110)", "note": "[surface] + HCOOH → [vacancy] + MgF(HCOO) + HF. In r²SCAN+rVV10 the vacancy can heal by 1.0 eV.", "r²SCAN+rVV10": 5.76, "HSE06-D3(BJ)": 5.49, "rev-vdW-DF2": 5.06, "RPBE": 4.05, "ωB97M-V": 5.52}, {"member": "NiF₂(110)", "note": "[surface] + HCOOH → [vacancy] + NiF(HCOO) + HF. In r²SCAN+rVV10 the vacancy can heal by 0.9 eV. HSE06-D3(BJ) is less sure here.", "r²SCAN+rVV10": 5.2, "HSE06-D3(BJ)": 4.76, "rev-vdW-DF2": 3.88, "RPBE": 2.6, "ωB97M-V": 5.16}, {"member": "ScF₃(100) at its fivefold site", "note": "[surface] + HCOOH → [vacancy] + ScF₂(HCOO) + HF. In r²SCAN+rVV10 the vacancy can heal by 0.5 eV. Its own record lists a doubt.", "r²SCAN+rVV10": 4.66, "HSE06-D3(BJ)": 5.15, "rev-vdW-DF2": 4.47, "RPBE": 4.37, "ωB97M-V": 4.72}, {"member": "ScF₃(100) at its sixfold site", "note": "[surface] + HCOOH → [vacancy] + ScF₂(HCOO) + HF. Its own record lists a doubt.", "r²SCAN+rVV10": 4.19, "HSE06-D3(BJ)": 4.7, "rev-vdW-DF2": 4.03, "RPBE": 4.0, "ωB97M-V": 4.22}, {"member": "SnF₄(001)", "note": "[surface] + HCOOH → [vacancy] + SnF₃(HCOO) + HF.", "r²SCAN+rVV10": 4.33, "HSE06-D3(BJ)": 3.87, "rev-vdW-DF2": 3.1, "ωB97M-V": 4.12}, {"member": "SrF₂(111)", "note": "[surface] + HCOOH → [vacancy] + SrF(HCOO) + HF.", "r²SCAN+rVV10": 6.38, "HSE06-D3(BJ)": 6.22, "rev-vdW-DF2": 5.87, "RPBE": 4.77, "ωB97M-V": 6.43}, {"member": "YF₃(010)", "note": "[surface] + HCOOH → [vacancy] + YF₂(HCOO) + HF.", "r²SCAN+rVV10": 6.16, "HSE06-D3(BJ)": 5.56, "rev-vdW-DF2": 5.25, "RPBE": 3.27, "ωB97M-V": 6.25}, {"member": "ZnF₂(110)", "note": "[surface] + HCOOH → [vacancy] + ZnF(HCOO) + HF. In r²SCAN+rVV10 the vacancy can heal by 0.7 eV.", "r²SCAN+rVV10": 3.85, "HSE06-D3(BJ)": 3.41, "rev-vdW-DF2": 3.0, "RPBE": 1.81, "ωB97M-V": 3.67}, {"member": "ZnF₂(110) with one added ZnF₂ unit", "note": "[surface] + HCOOH → [vacancy] + ZnF(HCOO) + HF.", "r²SCAN+rVV10": 2.39, "HSE06-D3(BJ)": 1.98, "rev-vdW-DF2": 1.69, "RPBE": 0.71, "ωB97M-V": 2.22}, {"member": "amorphous AlF₃", "note": "[surface] + HCOOH → [vacancy] + AlF₂(HCOO) + HF. Its own record lists a doubt.", "r²SCAN+rVV10": 4.04, "HSE06-D3(BJ)": 3.59, "rev-vdW-DF2": 3.43, "RPBE": 2.26, "ωB97M-V": 3.86}, {"member": "amorphous AlOF", "note": "[surface] + HCOOH → [vacancy] + AlF₂(HCOO) + HF. It starts from a rebuilt surface, 0.21 eV below the prepared one in r²SCAN+rVV10, in which the Al atom has 4 F and 2 O as neighbours. An O and an F have also traded sites about 5 Å from that atom, which gives 0.05 eV of that gain. Around the vacancy, 1 of the surface's own O has changed site. That state's energy includes this, on which the methods can differ much. In r²SCAN+rVV10 the vacancy can heal by 0.8 eV. Its own record lists a doubt.", "r²SCAN+rVV10": 5.21, "HSE06-D3(BJ)": 4.89, "rev-vdW-DF2": 4.33, "RPBE": 2.62, "ωB97M-V": 5.07}, {"member": "amorphous Al₂O₃ with 7.2 F per nm²", "note": "[surface] + HCOOH → [vacancy] + AlF₂(HCOO) + HF. The whole face can rebuild to a lower form. Its own record lists a doubt.", "r²SCAN+rVV10": 2.97, "HSE06-D3(BJ)": 2.87, "rev-vdW-DF2": 2.5, "RPBE": 1.58, "ωB97M-V": 2.82}, {"member": "amorphous GaF₃", "note": "[surface] + HCOOH → [vacancy] + GaF₂(HCOO) + HF. In r²SCAN+rVV10 the vacancy can heal by 0.1 eV. Its own record lists a doubt.", "r²SCAN+rVV10": 2.63, "HSE06-D3(BJ)": 2.35, "rev-vdW-DF2": 2.07, "RPBE": 1.43, "ωB97M-V": 2.54}, {"member": "amorphous HfF₄", "note": "[surface] + HCOOH → [vacancy] + HfF₃(HCOO) + HF. Its own record lists a doubt.", "r²SCAN+rVV10": 3.17, "HSE06-D3(BJ)": 2.92, "rev-vdW-DF2": 2.48, "RPBE": 1.12, "ωB97M-V": 3.21}, {"member": "amorphous HfOF₂", "note": "[surface] + HCOOH → [vacancy] + HfF₃(HCOO) + HF. It starts from a rebuilt surface, 0.24 eV below the prepared one in r²SCAN+rVV10, in which the Hf atom has moved 2.1 Å and has 6 F and 1 O as neighbours. Its own record lists a doubt.", "r²SCAN+rVV10": 3.37, "HSE06-D3(BJ)": 2.84, "rev-vdW-DF2": 2.51, "ωB97M-V": 3.44}, {"member": "amorphous HfO₂ with 6.7 F per nm²", "note": "[surface] + HCOOH → [vacancy] + HfF₃(HCOO) + HF. It starts from a rebuilt surface, 0.21 eV below the prepared one in r²SCAN+rVV10, in which the Hf atom has 5 F and 1 O as neighbours. An O and an F beside that atom have traded sites. Around the vacancy, 1 of the surface's own O has changed site. That state's energy includes this, on which the methods can differ much. The whole face can rebuild to a lower form. Its own record lists a doubt.", "r²SCAN+rVV10": 4.71, "HSE06-D3(BJ)": 4.47, "rev-vdW-DF2": 3.89, "RPBE": 2.38, "ωB97M-V": 4.82}, {"member": "fluorinated anatase TiO₂(101), with 10.3 F per nm²", "note": "[surface] + HCOOH → [vacancy] + TiF₃(HCOO) + HF. Around the vacancy, 1 of the surface's own O has changed site. That state's energy includes this, on which the methods can differ much.", "r²SCAN+rVV10": 3.91, "HSE06-D3(BJ)": 3.98, "rev-vdW-DF2": 3.26, "RPBE": 1.74, "ωB97M-V": 3.92}, {"member": "fluorinated bixbyite In₂O₃(111), with 3.4 F per nm²", "note": "[surface] + HCOOH → [vacancy] + InF₂(HCOO) + HF.", "r²SCAN+rVV10": 6.01, "HSE06-D3(BJ)": 5.57, "rev-vdW-DF2": 4.98, "RPBE": 3.45, "ωB97M-V": 6.06}, {"member": "fluorinated bixbyite Y₂O₃(111), with 3.1 F per nm²", "note": "[surface] + HCOOH → [vacancy] + YF₂(HCOO) + HF.", "r²SCAN+rVV10": 8.16, "HSE06-D3(BJ)": 7.9, "rev-vdW-DF2": 7.32, "RPBE": 5.6, "ωB97M-V": 8.43}, {"member": "fluorinated monoclinic HfO₂(-111), with 18.3 F per nm²", "note": "[surface] + HCOOH → [vacancy] + HfF₃(HCOO) + HF. It starts from a rebuilt surface, 1.19 eV below the prepared one in r²SCAN+rVV10, in which the Hf atom has already come out onto the surface, 6.3 Å from its site, and has 6 F as neighbours. An O and an F have also traded sites 8 Å from that atom, which gives 0.2 eV of that gain. The whole face can rebuild to a lower form. Its own record lists a doubt.", "r²SCAN+rVV10": 2.96, "HSE06-D3(BJ)": 2.79, "rev-vdW-DF2": 2.45, "RPBE": 1.43, "ωB97M-V": 3.02}, {"member": "fluorinated monoclinic ZrO₂(-111), with 18.0 F per nm²", "note": "[surface] + HCOOH → [vacancy] + ZrF₃(HCOO) + HF. It starts from a rebuilt surface, 0.85 eV below the prepared one in r²SCAN+rVV10, in which the Zr atom has already come out onto the surface, 6.4 Å from its site, and has 6 F as neighbours. An O and an F have also traded sites 8 Å from that atom, which gives 0.2 eV of that gain. The whole face can rebuild to a lower form. Its own record lists a doubt.", "r²SCAN+rVV10": 2.87, "HSE06-D3(BJ)": 2.7, "rev-vdW-DF2": 2.38, "RPBE": 1.33, "ωB97M-V": 2.91}, {"member": "fluorinated rutile SnO₂(110), with 9.3 F per nm²", "note": "[surface] + HCOOH → [vacancy] + SnF₃(HCOO) + HF. Its own record lists a doubt.", "r²SCAN+rVV10": 5.72, "HSE06-D3(BJ)": 5.56, "rev-vdW-DF2": 4.51, "RPBE": 2.65, "ωB97M-V": 5.8}, {"member": "fluorinated wurtzite ZnO(10-10), with 11.9 F per nm²", "note": "[surface] + HCOOH → [vacancy] + ZnF(HCOO) + HF. Around the vacancy, 1 of the surface's own O has changed site. That state's energy includes this, on which the methods can differ much. The whole face can rebuild to a lower form.", "r²SCAN+rVV10": 2.59, "HSE06-D3(BJ)": 2.41, "rev-vdW-DF2": 2.12, "RPBE": 1.39, "ωB97M-V": 2.5}, {"member": "fluorinated α-Al₂O₃(0001), with 10.2 F per nm²", "note": "[surface] + HCOOH → [vacancy] + AlF₂(HCOO) + HF. It starts from a rebuilt surface, 0.97 eV below the prepared one in r²SCAN+rVV10, in which the Al atom has moved 5.5 Å and has 3 F and 3 O as neighbours. Its own record lists a doubt.", "r²SCAN+rVV10": 4.1, "HSE06-D3(BJ)": 3.94, "rev-vdW-DF2": 3.63, "RPBE": 2.69, "ωB97M-V": 3.96}, {"member": "fluorinated α-Al₂O₃(0001), with 15.3 F per nm²", "note": "[surface] + HCOOH → [vacancy] + AlF₂(HCOO) + HF. Its own record lists a doubt.", "r²SCAN+rVV10": 4.5, "HSE06-D3(BJ)": 4.26, "rev-vdW-DF2": 3.75, "RPBE": 2.28, "ωB97M-V": 4.33}, {"member": "fluorinated β-Ga₂O₃(010), with 11.6 F per nm²", "note": "[surface] + HCOOH → [vacancy] + GaF₂(HCOO) + HF. In r²SCAN+rVV10 the vacancy can heal by 1.2 eV. The whole face can rebuild to a lower form.", "r²SCAN+rVV10": 4.5, "HSE06-D3(BJ)": 3.92, "rev-vdW-DF2": 3.6, "RPBE": 1.95, "ωB97M-V": 4.46}, {"member": "α-AlF₃(01-12) at its fivefold site", "note": "[surface] + HCOOH → [vacancy] + AlF₂(HCOO) + HF. In r²SCAN+rVV10 the vacancy can heal by 0.7 eV.", "r²SCAN+rVV10": 5.34, "HSE06-D3(BJ)": 4.89, "rev-vdW-DF2": 4.5, "RPBE": 3.07, "ωB97M-V": 5.13}, {"member": "α-AlF₃(01-12) at its sixfold site", "note": "[surface] + HCOOH → [vacancy] + AlF₂(HCOO) + HF. In r²SCAN+rVV10 the vacancy can heal by 0.8 eV.", "r²SCAN+rVV10": 5.4, "HSE06-D3(BJ)": 4.96, "rev-vdW-DF2": 4.55, "RPBE": 3.15, "ωB97M-V": 5.19}, {"member": "α-AlF₃(01-12) with one added AlF₃ unit", "note": "[surface] + HCOOH → [vacancy] + AlF₂(HCOO) + HF.", "r²SCAN+rVV10": 3.16, "HSE06-D3(BJ)": 2.85, "rev-vdW-DF2": 2.59, "RPBE": 1.64, "ωB97M-V": 2.98}, {"member": "α-AlF₃(11-20)", "note": "[surface] + HCOOH → [vacancy] + AlF₂(HCOO) + HF. In r²SCAN+rVV10 the vacancy can heal by 0.9 eV.", "r²SCAN+rVV10": 3.92, "HSE06-D3(BJ)": 3.56, "rev-vdW-DF2": 3.26, "RPBE": 2.06, "ωB97M-V": 3.72}, {"member": "β-PbF₂(111)", "note": "[surface] + HCOOH → [vacancy] + PbF(HCOO) + HF. With a first anionic ligand this site rebuilds locally, which in three cases gained only 0.1 to 0.2 eV in r²SCAN+rVV10. The other methods probably differ mostly over that, and not over the exchange. The vacancy rebuilds likewise. The whole face can rebuild to a lower form. Its own record lists a doubt.", "r²SCAN+rVV10": 2.55, "HSE06-D3(BJ)": 2.94, "rev-vdW-DF2": 3.08, "RPBE": 2.83, "ωB97M-V": 2.63}, {"member": "β-ZrF₄(-111)", "note": "[surface] + HCOOH → [vacancy] + ZrF₃(HCOO) + HF.", "r²SCAN+rVV10": 2.96, "HSE06-D3(BJ)": 2.65, "rev-vdW-DF2": 2.31, "RPBE": 0.96, "ωB97M-V": 2.95}, {"member": "β-ZrF₄(100)", "note": "[surface] + HCOOH → [vacancy] + ZrF₃(HCOO) + HF.", "r²SCAN+rVV10": 3.66, "HSE06-D3(BJ)": 3.33, "rev-vdW-DF2": 2.85, "RPBE": 1.09, "ωB97M-V": 3.7}, {"member": "β-ZrF₄(100) with one added ZrF₄ unit", "note": "[surface] + HCOOH → [vacancy] + ZrF₃(HCOO) + HF. It starts from a rebuilt surface, 0.06 eV below the prepared one in r²SCAN+rVV10, in which the Zr atom has 6 F as neighbours. HSE06-D3(BJ), rev-vdW-DF2 and above all RPBE put the prepared surface below the rebuilt one, which shifts their values wherever only one side is rebuilt.", "r²SCAN+rVV10": 2.31, "HSE06-D3(BJ)": 1.77, "rev-vdW-DF2": 1.5, "ωB97M-V": 2.32}]}, {"quantity": "the energy of the whole removal from the bulk crystal, in eV", "methods_and_checks": ["A model of a step in thermal atomic layer etching. Materials and reagents are varied systematically, so this pair needn't be a known or workable etch. Each value is the energy of its equation's right side less the left, so a large positive one is a very unfavourable step. What isn't in square brackets is a gas. Each gas is the one written molecule, though some would condense or form dimers, as those of Al and Ga do strongly. Plane-wave PAW DFT, with no zero-point terms. Learned potentials proposed the structures, r²SCAN+rVV10 converged them, and any other method is a single point on those. RPBE has no dispersion term, so can put a state that dispersion binds, as it does a large adsorbed molecule, far too high. This sort missed our check against the temperatures at which chlorosilanes and TiCl₄ begin to etch fluoride powders, which tests only an order. Over 17 cases, the energy of an atom's whole removal from one flat face in r²SCAN+rVV10 put 28 of 38 like pairs (74%) in the measured order, where the mark was 75% and chance gives 50%. Those cases rest on seven slabs, and no other ligand or sort of surface was tested. With two or more ligands on the atom, one search alone can miss a far lower form. "], "members": [{"member": "BaF₂(111)", "note": "[Ba's share of the crystal] + HCOOH → BaF(HCOO) + HF. It doesn't depend on the face.", "r²SCAN+rVV10": 3.78, "HSE06-D3(BJ)": 3.74, "rev-vdW-DF2": 3.48, "RPBE": 2.65, "ωB97M-V": 3.84}, {"member": "CaF₂(111)", "note": "[Ca's share of the crystal] + HCOOH → CaF(HCOO) + HF. It doesn't depend on the face.", "r²SCAN+rVV10": 4.18, "HSE06-D3(BJ)": 4.11, "rev-vdW-DF2": 3.77, "RPBE": 2.9, "ωB97M-V": 4.13}, {"member": "CdF₂(111)", "note": "[Cd's share of the crystal] + HCOOH → CdF(HCOO) + HF. It doesn't depend on the face.", "r²SCAN+rVV10": 2.95, "HSE06-D3(BJ)": 2.61, "rev-vdW-DF2": 2.25, "RPBE": 1.31, "ωB97M-V": 2.85}, {"member": "GaF₃(01-12) at its fivefold site", "note": "[Ga's share of the crystal] + HCOOH → GaF₂(HCOO) + HF. It doesn't depend on the face.", "r²SCAN+rVV10": 2.46, "HSE06-D3(BJ)": 2.1, "rev-vdW-DF2": 1.83, "RPBE": 0.88, "ωB97M-V": 2.31}, {"member": "GaF₃(01-12) at its sixfold site", "note": "[Ga's share of the crystal] + HCOOH → GaF₂(HCOO) + HF. It doesn't depend on the face.", "r²SCAN+rVV10": 2.46, "HSE06-D3(BJ)": 2.1, "rev-vdW-DF2": 1.83, "RPBE": 0.88, "ωB97M-V": 2.31}, {"member": "GaF₃(01-12) with one added GaF₃ unit", "note": "[Ga's share of the crystal] + HCOOH → GaF₂(HCOO) + HF. It doesn't depend on the face.", "r²SCAN+rVV10": 2.46, "HSE06-D3(BJ)": 2.1, "rev-vdW-DF2": 1.83, "RPBE": 0.88, "ωB97M-V": 2.31}, {"member": "HfF₄(100)", "note": "[Hf's share of the crystal] + HCOOH → HfF₃(HCOO) + HF. It doesn't depend on the face.", "r²SCAN+rVV10": 2.91, "HSE06-D3(BJ)": 2.58, "rev-vdW-DF2": 2.23, "RPBE": 0.89, "ωB97M-V": 2.93}, {"member": "HfF₄(100) with one added HfF₄ unit", "note": "[Hf's share of the crystal] + HCOOH → HfF₃(HCOO) + HF. It doesn't depend on the face.", "r²SCAN+rVV10": 2.91, "HSE06-D3(BJ)": 2.58, "rev-vdW-DF2": 2.23, "RPBE": 0.89, "ωB97M-V": 2.93}, {"member": "InF₃(01-12)", "note": "[In's share of the crystal] + HCOOH → InF₂(HCOO) + HF. It doesn't depend on the face.", "r²SCAN+rVV10": 3.02, "HSE06-D3(BJ)": 2.73, "rev-vdW-DF2": 2.38, "RPBE": 1.52, "ωB97M-V": 2.89}, {"member": "LaF₃(0001)", "note": "[La's share of the crystal] + HCOOH → LaF₂(HCOO) + HF. It doesn't depend on the face.", "r²SCAN+rVV10": 4.39, "HSE06-D3(BJ)": 4.19, "rev-vdW-DF2": 3.8, "RPBE": 2.35, "ωB97M-V": 4.5}, {"member": "LiF(100)", "note": "[Li's share of the crystal] + HCOOH → Li(HCOO) + HF. It doesn't depend on the face.", "r²SCAN+rVV10": 2.58, "HSE06-D3(BJ)": 2.67, "rev-vdW-DF2": 2.37, "RPBE": 1.98, "ωB97M-V": 2.51}, {"member": "MgF₂(110)", "note": "[Mg's share of the crystal] + HCOOH → MgF(HCOO) + HF. It doesn't depend on the face.", "r²SCAN+rVV10": 3.92, "HSE06-D3(BJ)": 3.78, "rev-vdW-DF2": 3.45, "RPBE": 2.72, "ωB97M-V": 3.75}, {"member": "NiF₂(110)", "note": "[Ni's share of the crystal] + HCOOH → NiF(HCOO) + HF. It doesn't depend on the face.", "r²SCAN+rVV10": 3.24, "HSE06-D3(BJ)": 2.94, "rev-vdW-DF2": 2.36, "RPBE": 1.51, "ωB97M-V": 3.17}, {"member": "ScF₃(100) at its fivefold site", "note": "[Sc's share of the crystal] + HCOOH → ScF₂(HCOO) + HF. It doesn't depend on the face. Its own record lists a doubt.", "r²SCAN+rVV10": 3.38, "HSE06-D3(BJ)": 3.32, "rev-vdW-DF2": 2.95, "RPBE": 2.28, "ωB97M-V": 3.41}, {"member": "ScF₃(100) at its sixfold site", "note": "[Sc's share of the crystal] + HCOOH → ScF₂(HCOO) + HF. It doesn't depend on the face. Its own record lists a doubt.", "r²SCAN+rVV10": 3.38, "HSE06-D3(BJ)": 3.32, "rev-vdW-DF2": 2.95, "RPBE": 2.28, "ωB97M-V": 3.41}, {"member": "SnF₄(001)", "note": "[Sn's share of the crystal] + HCOOH → SnF₃(HCOO) + HF. It doesn't depend on the face.", "r²SCAN+rVV10": 1.89, "HSE06-D3(BJ)": 1.57, "rev-vdW-DF2": 1.29, "RPBE": 0.27, "ωB97M-V": 1.78}, {"member": "SrF₂(111)", "note": "[Sr's share of the crystal] + HCOOH → SrF(HCOO) + HF. It doesn't depend on the face.", "r²SCAN+rVV10": 4.22, "HSE06-D3(BJ)": 4.15, "rev-vdW-DF2": 3.85, "RPBE": 3.01, "ωB97M-V": 4.19}, {"member": "YF₃(010)", "note": "[Y's share of the crystal] + HCOOH → YF₂(HCOO) + HF. It doesn't depend on the face.", "r²SCAN+rVV10": 4.41, "HSE06-D3(BJ)": 4.09, "rev-vdW-DF2": 3.77, "RPBE": 2.38, "ωB97M-V": 4.41}, {"member": "ZnF₂(110)", "note": "[Zn's share of the crystal] + HCOOH → ZnF(HCOO) + HF. It doesn't depend on the face.", "r²SCAN+rVV10": 2.68, "HSE06-D3(BJ)": 2.4, "rev-vdW-DF2": 2.08, "RPBE": 1.25, "ωB97M-V": 2.54}, {"member": "ZnF₂(110) with one added ZnF₂ unit", "note": "[Zn's share of the crystal] + HCOOH → ZnF(HCOO) + HF. It doesn't depend on the face.", "r²SCAN+rVV10": 2.68, "HSE06-D3(BJ)": 2.4, "rev-vdW-DF2": 2.08, "RPBE": 1.25, "ωB97M-V": 2.54}, {"member": "α-AlF₃(01-12) at its fivefold site", "note": "[Al's share of the crystal] + HCOOH → AlF₂(HCOO) + HF. It doesn't depend on the face.", "r²SCAN+rVV10": 3.08, "HSE06-D3(BJ)": 2.79, "rev-vdW-DF2": 2.57, "RPBE": 1.64, "ωB97M-V": 2.92}, {"member": "α-AlF₃(01-12) at its sixfold site", "note": "[Al's share of the crystal] + HCOOH → AlF₂(HCOO) + HF. It doesn't depend on the face.", "r²SCAN+rVV10": 3.08, "HSE06-D3(BJ)": 2.79, "rev-vdW-DF2": 2.57, "RPBE": 1.64, "ωB97M-V": 2.92}, {"member": "α-AlF₃(01-12) with one added AlF₃ unit", "note": "[Al's share of the crystal] + HCOOH → AlF₂(HCOO) + HF. It doesn't depend on the face.", "r²SCAN+rVV10": 3.08, "HSE06-D3(BJ)": 2.79, "rev-vdW-DF2": 2.57, "RPBE": 1.64, "ωB97M-V": 2.92}, {"member": "α-AlF₃(11-20)", "note": "[Al's share of the crystal] + HCOOH → AlF₂(HCOO) + HF. It doesn't depend on the face.", "r²SCAN+rVV10": 3.08, "HSE06-D3(BJ)": 2.79, "rev-vdW-DF2": 2.57, "RPBE": 1.64, "ωB97M-V": 2.92}, {"member": "β-PbF₂(111)", "note": "[Pb's share of the crystal] + HCOOH → PbF(HCOO) + HF. It doesn't depend on the face. Its own record lists a doubt.", "r²SCAN+rVV10": 2.28, "HSE06-D3(BJ)": 2.2, "rev-vdW-DF2": 2.06, "RPBE": 1.29, "ωB97M-V": 2.26}, {"member": "β-ZrF₄(-111)", "note": "[Zr's share of the crystal] + HCOOH → ZrF₃(HCOO) + HF. It doesn't depend on the face.", "r²SCAN+rVV10": 2.8, "HSE06-D3(BJ)": 2.52, "rev-vdW-DF2": 2.18, "RPBE": 0.81, "ωB97M-V": 2.83}, {"member": "β-ZrF₄(100)", "note": "[Zr's share of the crystal] + HCOOH → ZrF₃(HCOO) + HF. It doesn't depend on the face.", "r²SCAN+rVV10": 2.8, "HSE06-D3(BJ)": 2.52, "rev-vdW-DF2": 2.18, "RPBE": 0.81, "ωB97M-V": 2.83}, {"member": "β-ZrF₄(100) with one added ZrF₄ unit", "note": "[Zr's share of the crystal] + HCOOH → ZrF₃(HCOO) + HF. It doesn't depend on the face.", "r²SCAN+rVV10": 2.8, "HSE06-D3(BJ)": 2.52, "rev-vdW-DF2": 2.18, "RPBE": 0.81, "ωB97M-V": 2.83}], "agreement": {"margin": 0.03, "all methods but RPBE": {"on_each_member's_sign": {"agree": 28, "disagree": 0}, "on_each_pair's_order": {"agree": 318, "disagree": 22, "too_close_to_tell": 38}}, "all methods": {"on_each_member's_sign": {"agree": 28, "disagree": 0}, "on_each_pair's_order": {"agree": 279, "disagree": 60, "too_close_to_tell": 39}}, "HSE06-D3(BJ) against r²SCAN+rVV10": {"on_each_member's_sign": {"agree": 28, "disagree": 0}, "on_each_pair's_order": {"agree": 347, "disagree": 12, "too_close_to_tell": 19}, "mean_difference": -0.232, "mean_absolute_difference_as_percent_of_the_mean_size": 7.7, "mean_absolute_difference_in_changes_between_members_as_percent_of_their_mean_size": 18.0}, "rev-vdW-DF2 against r²SCAN+rVV10": {"on_each_member's_sign": {"agree": 28, "disagree": 0}, "on_each_pair's_order": {"agree": 335, "disagree": 17, "too_close_to_tell": 26}, "mean_difference": -0.544, "mean_absolute_difference_as_percent_of_the_mean_size": 17.5, "mean_absolute_difference_in_changes_between_members_as_percent_of_their_mean_size": 22.5}, "ωB97M-V against r²SCAN+rVV10": {"on_each_member's_sign": {"agree": 28, "disagree": 0}, "on_each_pair's_order": {"agree": 340, "disagree": 5, "too_close_to_tell": 33}, "mean_difference": -0.0629, "mean_absolute_difference_as_percent_of_the_mean_size": 2.9, "mean_absolute_difference_in_changes_between_members_as_percent_of_their_mean_size": 13.5}, "RPBE against r²SCAN+rVV10": {"on_each_member's_sign": {"agree": 28, "disagree": 0}, "on_each_pair's_order": {"agree": 299, "disagree": 55, "too_close_to_tell": 24}, "mean_difference": -1.52, "mean_absolute_difference_as_percent_of_the_mean_size": 49.0, "mean_absolute_difference_in_changes_between_members_as_percent_of_their_mean_size": 57.6}}}]}